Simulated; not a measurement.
{"formula": "C4H12AlN", "space_group": "P2_1/c", "property": "relaxed structure and formation energy", "method": {"name": "r²SCAN+rVV10", "program": "dft", "known_error": "On molecular and organic crystals with hydrogen in our tests, none with a Hubbard U, it put 14 formation energies 0.1 eV per atom below their measured enthalpies, and made volumes 5% too small, on average. Its competing phases and elements may have used any of our builds. Put on one zero, their energies agreed within 0.13 meV per atom in nine of ten, but about one magnetic run in fifty ended in another state."}, "notes": ["The hull is built from a list of measured and predicted phases of these elements, in the same method. Most of those were relaxed by a learned potential and then loosely by DFT, which in a few left the potential's cell as it was.", "The formation energy leaves out zero-point energy, which matters with so much hydrogen.", "The cohesive energy is relative to free atoms, and not to free molecules.", "An organic compound can lie far above the hull and still keep, since its bonds change only over high barriers.", "The groups are judged by their atoms' distances, and leave out bonds to metals.", "A label such as H1 counts that element's sites, in the structure's order.", "Our list of phases has no other structure of this formula, so none was compared.", "In a crystal of molecules, the gap in r²SCAN+rVV10 was typically 35 to 45% narrower than by G₀W₀ in our tests."], "values": {"formation_energy_eV_per_atom": -0.185, "energy_above_hull_meV_per_atom": 216, "cohesive_energy_eV_per_atom": 3.93, "band_gap_eV": 5.56, "gap_is_direct": false, "least_direct_gap_eV": 5.73, "density_g_per_cm3": 1.06, "volume_Å3_per_atom": 8.77, "magnetic_order": "none", "covalent_groups_of_non_metals_per_formula_unit": {"C4H10N": 1}, "dimensions_of_bonding": 0, "is_polar": false, "nearest_neighbours_Å": {"H–C": 1.09, "N–C": 1.49, "H–Al": 1.59}, "neighbours": {"N": "2 C at 1.49 Å (113° apart) and 2 Al at 1.95 Å", "H1, H3, H4, H6, H7, H8, H9, H10, H11 and H12": "1 C at 1.09 to 1.10 Å", "H2 and H5": "1 Al at 1.59 to 1.60 Å", "Al": "2 H at 1.59 and 1.60 Å (121° apart) and 2 N at 1.95 Å (N–Al–N 90°) [AlH₂N₂, with angles of 90 to 121°]", "C1 and C3": "2 H at 1.09 to 1.10 Å (106 to 107° apart), 1 N at 1.49 Å and 1 C at 1.52 Å (N–C–C 114°)", "C2 and C4": "3 H at 1.09 Å and 1 C at 1.52 Å"}, "shortest_distances_of_other_pairs_Å": {"Al–Al": 2.76}, "lowest_mixture_of_other_formulas": [{"formula": "CH4", "space_group": "I-43m", "share_of_atoms": 0.833, "formation_energy_eV_per_atom": -0.258, "structure_is_from": "the Materials Project"}, {"formula": "AlN", "space_group": "P6_3mc", "share_of_atoms": 0.111, "formation_energy_eV_per_atom": -1.678, "structure_is_from": "the Materials Project"}, {"formula": "C", "share_of_atoms": 0.056}], "energy_above_that_mixture_meV_per_atom": 216}, "measured": ["Measured at 293 K: a = 7.402 Å, b = 12.966 Å, c = 7.288 Å and β = 90.66° (Bernert et al., Acta Crystallographica B, 2016; COD 2108351). The relaxed volume is 9.7% smaller. In the measured cell, the relaxed fractional coordinates put every atom but H within 0.14 Å of its measured place, and every H within 0.43 Å. A measured place of H is often rough, above all where it was found with X-rays, which hardly see H and put it too near the atom that it is bonded to.", "Measured: volume 9.71 Å³/atom (293 K, diffraction)."], "structure": {"cell": {"a": 7.145, "b": 12.754, "c": 6.946, "beta": 86.08}, "sites": [["N", "4e", 0.134, 0.0052, 0.1347], ["H", "4e", 0.0405, 0.6301, 0.7839], ["H", "4e", 0.0998, 0.6871, 0.415], ["H", "4e", 0.1373, 0.1877, 0.3518], ["H", "4e", 0.1247, 0.5322, 0.9334], ["H", "4e", 0.266, 0.5152, 0.2283], ["H", "4e", 0.2556, 0.1408, 0.0116], ["H", "4e", 0.3395, 0.6835, 0.9057], ["H", "4e", 0.3779, 0.2163, 0.3005], ["H", "4e", 0.3119, 0.1056, 0.4413], ["H", "4e", 0.369, 0.6674, 0.653], ["H", "4e", 0.4188, 0.0547, 0.1036], ["H", "4e", 0.4549, 0.571, 0.8086], ["Al", "4e", 0.1167, 0.5636, 0.3851], ["C", "4e", 0.1513, 0.5715, 0.7944], ["C", "4e", 0.2756, 0.1528, 0.3181], ["C", "4e", 0.2792, 0.0891, 0.1332], ["C", "4e", 0.3404, 0.6258, 0.7897]], "relaxed_in": "r²SCAN+rVV10", "before_relaxation": {"source": "a measured one from the Crystallography Open Database", "space_group": "P2_1/c", "cell": {"a": 7.402, "b": 12.966, "c": 7.288, "beta": 90.66}, "sites": [["N", "4e", 0.1344, 0.0092, 0.1284], ["H", "4e", 0.0449, 0.6165, 0.7865], ["H", "4e", 0.1067, 0.6663, 0.459], ["H", "4e", 0.1213, 0.1609, 0.3417], ["H", "4e", 0.1492, 0.5168, 0.9114], ["H", "4e", 0.215, 0.528, 0.238], ["H", "4e", 0.2637, 0.1399, 0.0163], ["H", "4e", 0.323, 0.6851, 0.8909], ["H", "4e", 0.3284, 0.2246, 0.2917], ["H", "4e", 0.3328, 0.1079, 0.4207], ["H", "4e", 0.3594, 0.6529, 0.6581], ["H", "4e", 0.4115, 0.0518, 0.1264], ["H", "4e", 0.4437, 0.5707, 0.834], ["Al", "4e", 0.1093, 0.5613, 0.3958], ["C", "4e", 0.1564, 0.5619, 0.788], ["C", "4e", 0.2649, 0.1501, 0.3085], ["C", "4e", 0.2802, 0.089, 0.1319], ["C", "4e", 0.3331, 0.622, 0.7927]]}}, "notes_on_the_results": {"notes": ["DFT reaches this structure both by itself and after a learned potential has taken the relaxation's first steps. No distortion of lower symmetry was looked for, except any that an order of spins or orbitals brings, so the crystal may be unstable against one.", "Its volume ends 10% smaller than in the measured structure from which it began. The calculation leaves out thermal and zero-point expansion.", "The strongest bonds, judged by their lengths, form separate Al₂C₈N₂H₂₄ groups, and the shortest contact between those is H–H at 2.12 Å. Between atoms other than H it is C–C at 3.89 Å.", "The formation energy is relative to N₂ molecules, H₂ molecules, fcc Al and graphite.", "The relaxed crystal is itself among the listed phases, and the Materials Project or the COD lists a sample in its space group.", "No moments survive from a start with parallel spins.", "The band gap is indirect, from the zone-boundary point k = (0, 0.5, 0) to a point near k = (0.29, 0, 0.32). The least direct gap lies at a point near k = (0.17, 0.06, 0.17). Here k is in the reciprocal axes of the conventional cell."]}, "run_times": {"relaxation_and_ground_state": ["The learned potential PET-MAD, first guess at the structure, which DFT may not use (72 atoms): 43 s on 4 vCPUs (AMD EPYC).", "r²SCAN+rVV10 single point, 2 runs (72 atoms, 18 k-points, spin-polarised): 14 to 16 s each on 16 vCPUs (AMD EPYC).", "r²SCAN+rVV10 relaxation, 5 runs (72 atoms): from 9 s (12 k-points, 2 steps) to 22 s (18 k-points, 11 steps) on 16 vCPUs (AMD EPYC), summing to 78 s.", "r²SCAN+rVV10 single point with band energies, 3 runs (72 atoms, 16 k-points): from 10 s (bands at 10 k-points) to 21 s (bands at 69 k-points) on 16 vCPUs (AMD EPYC), summing to 49 s.", "Together these used 45 vCPU-minutes."]}}